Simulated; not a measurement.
{"formula": "VFeNiRh", "space_group": "Pmmm", "property": "magnetic ground state among collinear orders", "method": {"name": "r²SCAN", "program": "dft", "known_error": "On metals of V to Ni other than oxides and halides in our tests, it told rightly whether a magnet has a net moment or is an antiferromagnet in 82 of 96, made strong magnets' net moments 14% too large on average, and gave moments to 13 of 22 that have no magnetic order. Its competing phases and elements may have used one too. Put on one zero, their energies agreed within 0.13 meV per atom in nine of ten, but about one magnetic run in fifty ended in another state."}, "notes": ["The moments are spins alone, and a site's is that within a sphere whose radius is about 0.4 of its atom's shortest bond.", "Moments that are too large can reverse the polarisation's sign, as they do in iron.", "In our tests r²SCAN made most magnetic metals' net moments too large, a few by over half. A weak moment can be several times too large, and even a large one may not be real."], "caution": "Some of these results are doubtful; see the notes after them.", "structure": {"cell": {"a": 3.637, "b": 3.639, "c": 3.73}, "sites": [["V", "1a", 0, 0, 0], ["Fe", "1d", 0.5, 0, 0.5], ["Ni", "1g", 0, 0.5, 0.5], ["Rh", "1f", 0.5, 0.5, 0]], "relaxed_in": "r²SCAN", "starting_structure": "a calculated one from the Alexandria database"}, "values": {"magnetic_order": "ferrimagnetic", "kind_of_order_is_decided_in_this_method": true, "net_moment_μB_per_formula_unit": 1.79, "magnetisation_T": 0.42, "site_moments_μB": {"V": -1.46, "Fe": 2.88, "Ni": 0.39, "Rh": 0.35}, "spin_polarisation_at_fermi_level_percent": -81, "list_of_orders": [{"order": "the ground state's order (spins opposed in all of the Fe–V pairs at 2.60 Å, none of the V–V pairs at 3.64 Å, none of the Fe–Fe pairs at 3.64 Å and none at 3.73 Å)", "energy_meV_per_magnetic_atom": 0}, {"order": "spins opposed in all of the Fe–V pairs at 2.60 Å, half of the V–V pairs at 3.64 Å, half of the Fe–Fe pairs at 3.64 Å and none at 3.73 Å (0.8 μB on V)", "energy_meV_per_magnetic_atom": 135}, {"order": "spins opposed in half of the Fe–Fe pairs at 3.64 Å and all at 3.73 Å (no moment on V)", "energy_meV_per_magnetic_atom": 196}]}, "ground_state": {"method": "r²SCAN", "program": "dft", "energy_above_hull_meV_per_atom": 0}, "notes_on_the_results": {"notes": ["By their coarse meshes of k-points, the list's energies can be several meV off.", "The polarisation is averaged over about 0.1 eV, and is negative since it favours the minority spin.", "Spins are opposed in all of the Fe–V pairs at 2.60 Å and in none of the Fe–Fe pairs at 3.64 Å.", "This is the lowest state found from 12 collinear starts. The list's distances and energies, per V or Fe atom, are from rougher runs with fewer k-points, on the structure relaxed from parallel spins. Some spins of a parallel start turned over by themselves, so there is no relaxed parallel state to compare with. The list leaves out further states, from +218 up."]}}